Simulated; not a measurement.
{"formula": "InPSe2S2", "space_group": "C2", "property": "surface energy and band edges", "of": {"face": "(1 0 0)", "termination": "S, with Se at 0.18 Å beneath it as cut"}, "method": {"name": "r²SCAN+rVV10 on a slab, with HSE06 for the band edges that are marked so", "program": "dft", "known_error": "In our tests on ten faces, ionisation energies were on average 0.4 eV off in HSE06 and 0.8 in r²SCAN, and up to 1.1 and 1.7 too low (MgO), and seven faces' affinities 0.3 and 0.4 eV off on average, and up to 0.9 and 1.2; the surface energy is untested."}, "notes": ["The cut breaks 3.8 In–Se (2.59 Å) bonds per nm², for the two new faces together.", "The slab is bare and stoichiometric. A learned potential (PET-OMat) chose its cut and starting positions, from which r²SCAN+rVV10 relaxed it, with its middle held. A reconstruction may have been missed.", "The remaining notes are on the crystal's structure and ground state.", "The gap in r²SCAN+rVV10 is typically 20 to 30% too narrow, by our tests."], "caution": "Some of these results are doubtful; see the notes after them.", "structure": {"cell": {"a": 8.134, "b": 9.265, "c": 5.73, "beta": 133.88}, "sites": [["In", "2a", 0, 0, 0], ["P", "2b", 0, 0.2454, 0.5], ["Se", "4c", 0.1996, 0.3735, 0.4427], ["S", "4c", 0.2303, 0.1308, 0.9217]], "relaxed_in": "r²SCAN+rVV10", "starting_structure": "a calculated one from the Open Quantum Materials Database", "slab": {"atoms": 42, "thickness_A": 20.5, "surface_cell": {"a": 5.73, "b": 9.26, "gamma": 90.0}}}, "values": {"surface_energy_J_per_m2": 0.46, "ionisation_energy_eV": 6.27, "electron_affinity_eV": 4.17, "ionisation_energy_hse06_eV": 6.65, "electron_affinity_hse06_eV": 3.91, "gap_at_face_eV": 2.1, "tensile_surface_stress_averaged_over_directions_N_per_m": -0.4, "outer_atoms_move_out_from_slab_middle_A": {"S": -0.09}}, "ground_state": {"method": "r²SCAN+rVV10", "program": "dft", "energy_above_hull_meV_per_atom": 26, "magnetic_order": "none"}, "notes_on_the_results": {"notes": ["Relaxing moves In atoms by up to 1.2 Å, so the values are of a face that has rearranged, and may no longer end as it was cut."]}, "run_times": {"this_property": ["The learned potential PET-OMat, first guess at the structure, which DFT may not use (6 atoms): 18 s on 4 vCPUs (Intel Xeon).", "The learned potential PET-OMat, screening and relaxations of candidate slabs, 4 runs (at most 128 atoms): from 38 s (1 face) to 4.3 min (12 faces) on 16 vCPUs, summing to 6.6 min.", "r²SCAN+rVV10 relaxation in a fixed cell, 4 runs (6 k-points, cell with vacuum): from 28 s (42 atoms, 7 steps) to 32 s (30 atoms, 8 steps) on 16 vCPUs (AMD EPYC), summing to 2.0 min.", "r²SCAN+rVV10 single point, 13 runs: from 16 s (30 atoms, 12 k-points, cell with vacuum) to 3.5 min (60 atoms, 54 k-points, cell with vacuum) on 16 vCPUs (AMD EPYC), summing to 13 min.", "r²SCAN+rVV10 single point, 7 runs: from 10 s (6 atoms, 108 k-points) to 37 s (30 atoms, 6 k-points, cell with vacuum) on 4 vCPUs (AMD EPYC), summing to 2.1 min.", "r²SCAN+rVV10 single point with band energies, 2 runs (42 atoms, 12 k-points, bands at 18 k-points, cell with vacuum): 47 s each on 16 vCPUs (AMD EPYC).", "r²SCAN+rVV10 single point with band energies, 2 runs (6 atoms, bands at 1 k-point): 8 s (60 k-points) and 9 s (48 k-points) on 4 vCPUs (AMD EPYC).", "HSE06 single point with band energies (6 atoms, 60 k-points, bands at 4 k-points): 11 s on 16 vCPUs (AMD EPYC).", "HSE06 single point, 2 runs (30 atoms, 6 k-points, cell with vacuum): 61 to 79 s each on 16 vCPUs (AMD EPYC).", "Together these used 7.0 vCPU-hours.", "These runs were for 5 cuts of its faces together."]}}